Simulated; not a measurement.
{"series": "infrared bands: on amorphous SiO₂ with 4.1 OH per nm²: MCl₄ binds at O–H and loses Cl as HCl", "what_changes": "the central atom M", "about": "These values are gathered from the members' own records, and the series may have further members that aren't given here. A pair of members is compared in the methods that have both. The methods disagree on it if two put it in opposite orders, each by more than any stated margin, and it's otherwise too close to tell if one is within that margin. Signs are counted likewise. A percentage is null where the mean size is within the margin. Agreement between methods doesn't show that they're right.", "quantities": [{"quantity": "the harmonic wavenumber of the highest heavy-atom stretch of O on A and M, after the step, in cm⁻¹", "methods_and_checks": ["Plane-wave PAW DFT on slabs in VASP 6.6.1, with each method's force constants at its own minimum, for the atoms around the named group alone. In the quantity's name, M stands for an added group's central atom, A for one of the face's own atoms other than C, N, O or a chalcogen, and Hal for a halogen. A mean is over r²SCAN+rVV10's modes of that motion, by our code's assignment, whatever their phase or intensity, so neither it nor a highest mode need be where a member's band peaks. The other methods' modes are matched to those. Anharmonicity, which these values lack, lowers a stretch of H by about 4%, or more if it's hydrogen-bonded. Against 27 measured bands of groups on oxides and nitrides, mostly as powders or films, r²SCAN+rVV10's wavenumbers (with anharmonicity for stretches of H, and otherwise harmonic) are a median 1.5% off, or 27 cm⁻¹, with 11 too high. 25 are within 6%, and the worst is 9% off. Of 24 differences of 20 cm⁻¹ or more between like bands, 19 have the right sign, and their median error is 60%. 2 more measured bands couldn't be matched with a calculated one. 1 hadn't finished, and couldn't turn the verdict. That missed our marks, which were a median of 2.5%, nine in ten within 6%, four signs in five, and differences to 50%."], "members": [{"member": "Hf", "note": "Here it's the highest heavy-atom stretch of O on Hf and Si.", "r²SCAN+rVV10": 1084.0, "rev-vdW-DF2": 1054.0, "PBEsol": 1061.0}, {"member": "Si", "note": "Here it's the highest heavy-atom stretch of O on two Si.", "r²SCAN+rVV10": 1162.0, "rev-vdW-DF2": 1119.0, "PBEsol": 1126.0}], "agreement": {"margin": 10.0, "all methods": {"on_each_member's_sign": {"agree": 2, "disagree": 0}, "on_each_pair's_order": {"agree": 1, "disagree": 0}}, "rev-vdW-DF2 against r²SCAN+rVV10": {"on_each_member's_sign": {"agree": 2, "disagree": 0}, "on_each_pair's_order": {"agree": 1, "disagree": 0}, "mean_difference": -36.5, "mean_absolute_difference_as_percent_of_the_mean_size": 3.3, "mean_absolute_difference_in_changes_between_members_as_percent_of_their_mean_size": 16.7}, "PBEsol against r²SCAN+rVV10": {"on_each_member's_sign": {"agree": 2, "disagree": 0}, "on_each_pair's_order": {"agree": 1, "disagree": 0}, "mean_difference": -29.5, "mean_absolute_difference_as_percent_of_the_mean_size": 2.6, "mean_absolute_difference_in_changes_between_members_as_percent_of_their_mean_size": 16.7}}}, {"quantity": "the harmonic wavenumber of the highest heavy-atom stretch of Hal on M, after the step, in cm⁻¹", "methods_and_checks": ["Plane-wave PAW DFT on slabs in VASP 6.6.1, with each method's force constants at its own minimum, for the atoms around the named group alone. In the quantity's name, M stands for an added group's central atom, A for one of the face's own atoms other than C, N, O or a chalcogen, and Hal for a halogen. A mean is over r²SCAN+rVV10's modes of that motion, by our code's assignment, whatever their phase or intensity, so neither it nor a highest mode need be where a member's band peaks. The other methods' modes are matched to those. Anharmonicity, which these values lack, lowers a stretch of H by about 4%, or more if it's hydrogen-bonded. Against 27 measured bands of groups on oxides and nitrides, mostly as powders or films, r²SCAN+rVV10's wavenumbers (with anharmonicity for stretches of H, and otherwise harmonic) are a median 1.5% off, or 27 cm⁻¹, with 11 too high. 25 are within 6%, and the worst is 9% off. Of 24 differences of 20 cm⁻¹ or more between like bands, 19 have the right sign, and their median error is 60%. 2 more measured bands couldn't be matched with a calculated one. 1 hadn't finished, and couldn't turn the verdict. That missed our marks, which were a median of 2.5%, nine in ten within 6%, four signs in five, and differences to 50%."], "members": [{"member": "Hf", "note": "Here it's the highest heavy-atom stretch of Cl on Hf.", "r²SCAN+rVV10": 394.0, "rev-vdW-DF2": 378.0}, {"member": "Si", "note": "Here it's the highest heavy-atom stretch of Cl on Si.", "r²SCAN+rVV10": 632.0, "rev-vdW-DF2": 611.0, "PBEsol": 625.0}], "agreement": {"margin": 10.0, "all methods": {"on_each_member's_sign": {"agree": 2, "disagree": 0}, "on_each_pair's_order": {"agree": 1, "disagree": 0}}, "rev-vdW-DF2 against r²SCAN+rVV10": {"on_each_member's_sign": {"agree": 2, "disagree": 0}, "on_each_pair's_order": {"agree": 1, "disagree": 0}, "mean_difference": -18.5, "mean_absolute_difference_as_percent_of_the_mean_size": 3.6, "mean_absolute_difference_in_changes_between_members_as_percent_of_their_mean_size": 2.1}}}]}